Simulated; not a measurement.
{"formula": "Nb6FeIn", "space_group": "Pm-3", "property": "plasma frequency and Fermi velocity", "method": {"name": "r²SCAN", "program": "The DFT code and BoltzTraP2 26.3.1", "known_error": "In our tests on 28 metals, its plasma frequencies missed the measured ones by 13% in the median and were mostly too high, most of all in the magnets Fe and FeSn, at 1.7 and 2.6 times the measured."}, "notes": ["BoltzTraP2 interpolated the bands from 2128 irreducible k-points. The sums over the Fermi surface are at 300 K, without spin–orbit coupling. The plasma frequency is Drude's, unscreened. All electrons are taken to have one mean free path λ, which isn't calculated. Correlations that make electrons heavier are left out.", "These are the figures of the magnetic order that is given, and can change much with that order.", "The remaining notes are on the crystal's structure and ground state.", "r²SCAN puts the magnetic metals Cr, Fe and Co too low in energy beside many of their compounds, so one that has been made can seem unstable, most of all where that element is among its competing phases.", "r²SCAN can give a metal moments that are too large, or that the real one lacks, and can choose the wrong order."], "values": {"plasma_frequency_eV": 2.82, "rms_fermi_velocity_1e5_m_per_s": 2.56, "resistivity_times_mean_free_path_1e-16_ohm_m2": 18.0}, "structure": {"cell": {"a": 5.209}, "sites": [["Nb", "6f", 0.2392, 0, 0.5], ["Fe", "1a", 0, 0, 0], ["In", "1b", 0.5, 0.5, 0.5]], "relaxed_in": "r²SCAN", "starting_structure": "a calculated one from the Alexandria database"}, "ground_state": {"method": "r²SCAN", "program": "dft", "energy_above_hull_meV_per_atom": 46, "magnetic_order": "antiferromagnetic"}, "notes_on_the_results": {"notes": ["On their own k-mesh, these sums have 0.82 states per eV and atom at the Fermi level."]}, "run_times": {"this_property": ["r²SCAN single point with band energies, 16 runs (16 atoms, 7×7×7 k-mesh, spin-polarised): from 15 s (bands at 24 k-points) to 95 s (bands at 426 k-points) on 16 vCPUs (AMD EPYC), summing to 14 min.", "BoltzTraP2, band interpolation and Boltzmann transport, 6 runs (16 atoms): from 6 s (20 bands, 24 irreducible k-points) to 67 s (22 bands, 2,128 irreducible k-points) on 4 vCPUs (AMD EPYC), summing to 1.8 min.", "Together these used 3.8 vCPU-hours."]}}